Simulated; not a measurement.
{"property": "hyperfine couplings of a paramagnetic defect, as ESR and ENDOR would see them", "host": "wurtzite GaN", "formula": "GaN", "defect": "Mn on a site of Ga next to a vacancy of Ga", "symbol": "Mn_Ga–v_Ga", "charge": 2, "spin_S": "5/2", "method": "Every coupling is calculated by DFT, and not measured, in the plane-wave PAW program VASP 6.6.1 (a patched build), with the tensors as in Szász, Hornos, Marsman and Gali (Phys. Rev. B 88, 075202). Each is under its method's name: the screened hybrid HSE06; DD-PBE0, an unscreened hybrid with a share of 1/ε∞ = 0.184 of exact exchange (with ε∞ from r²SCAN in our DFT code); the meta-GGA r²SCAN; or the GGA PBEsol. With less exact exchange a trapped carrier tends to spread further. The cell has 156 sites, on r²SCAN's lattice from our DFT code, with the Γ point alone, a cutoff of 405 eV and the PAW files Ga_d_GW, Mn_pv and N. The starting structure and the spin came from an earlier search over sites, shapes and spins, in r²SCAN and HSE06 in our DFT code. HSE06 relaxed it at that spin, aiming at forces under 0.05 eV/Å. Each method was then made self-consistent at that one structure and spin, from HSE06's orbitals. To show the one k-point's error, which is probably smaller in the hybrids, PBEsol was also run on a 2×2×2 Monkhorst–Pack mesh. The contact term includes VASP's perturbative term for the core's polarisation at Mn and N, which VASP finds with a GGA's potential in every method. It leaves out the frozen core's polarisation at Ga. No zero-field splitting is given, since this method can't give one for spins on heavier atoms or on separate anions. The calculation is scalar-relativistic, with no spin–orbit coupling, and so has no g shift and no orbital term. It has no vibrations either. Nuclear spins, moments and abundances are from EasySpin's table, after Stone (IAEA INDC(NDS)-0658 and 0650).", "lab_check": "For transition-metal guests' own nuclei, the method missed its check against 28 measured couplings: HSE06's median error in a coupling's size was 39%, with 8 within 30%. DD-PBE0's was 39%, r²SCAN's 51% and PBEsol's 48%. Even the 16 d³ and d⁵ ions of V to Fe, which have little orbital moment, were all too small in size in HSE06, by 30 to 57%. The 5 d⁷ and d⁸ ions of Co, Ni and Cu, whose orbital term is left out, were all too large, by 15 to 216%. For nuclei other than transition-metal guests' own, the method passed its check against 73 measured couplings of 45 centres: HSE06's median error in a coupling's size was 7%, with 65 within 30%. DD-PBE0's was 7%, r²SCAN's 10% and PBEsol's 19%. HSE06's median error in 16 measured quadrupole couplings' sizes was 8%, and 58 of 71 centres had the point group of their source's model. Signs weren't checked, and many of the measured values were read from abstracts or from others' tables. Another 8 measured centres have no finished calculation.", "known_error": "In tests in HSE06 on a few centres, the largest coupling of the atom with the most spin changed by up to 7% in a cell twice as large (5 centres, in SiC, AlN, Si₃N₄ and HfO₂), by up to 3% with a higher cutoff and finer grids (9 centres), and by under 1% when relaxed further (10). In the first two of those tests, weaker couplings changed by up to 11% and 6%. All of those were at the Γ point. For five more centres in smaller cells of InGaZnO₄, In₂O₃ and ZnO, three of them at a mean-value point, the higher cutoff and finer grids changed none by over 4%. In narrower gaps the spin reaches further, and the errors are larger: for Se⁺ in Si, in PBEsol, 512 sites on a mesh changed the nearest Si's coupling by about 20%, and a weaker one by over a factor of two. Each PAW file was tested on a few small radicals or free ions, against all-electron X2C in PySCF in the same functional, with the coupling's operator by our own code. Each isotope below has VASP's error in a for the worst test with s-like spin, and for the worst with pure p or d spin, whose a comes from polarisation alone, where there was such a test. Those errors are percentages of the all-electron HSE06 value, and a positive one lies on the side away from zero. With p or d spin, much of r²SCAN's and PBEsol's difference from HSE06 in a is this error in the core's treatment, so b and the atoms' spins compare the functionals more fairly. The field gradients weren't tested in that way. Quadrupole couplings of B, Zn, Ga, Ge and In may be somewhat off. Searching 61 defects again, with three times the random moves, found a lower state at 7 of their 183 stable charges (4%).", "definitions": "Couplings are for H = S·A·I, with the state's whole spin S, and include the sign of the isotope's magnetic moment. The isotropic part a is the contact term. The axial part b is half of the dipolar principal value of largest size, so an axial tensor has a + 2b along its axis and a − b across it. At g = 2, 28.0 MHz splits a line by 1 mT. Vzz is the electric field gradient's principal value of largest size, and η is |Vxx − Vyy|/|Vzz|. In the methods other than HSE06, b and Vzz are from the principal values whose axes lie nearest to HSE06's. An atom's spin is the net spin, in electrons, of all the space that is nearer to it than to any other atom, so a vacancy's is shared among its neighbours. The parts by angular momentum are those within its PAW sphere, which misses much of a diffuse orbital and can take in some of a neighbour's. Places are in Å from the defect's middle. They and the axes are in the Cartesian frame of the primitive cell below. A small v is a vacancy.", "notes": ["The search's lowest state has opposed spins, whose couplings one determinant can't give, so the state with those spins parallel is given by our choice.", "Another state, with Sz = 1/2, was relaxed too, and in HSE06 lies 0.01 eV below this one, which is too close to tell which is the ground state. That one has opposed spins, and so is a mixture of spin states, whose own energies usually lie further apart.", "In PBEsol and PBEsol on the mesh a level is partly filled, or a filled one lies above an empty one, so there the state isn't a gapped ground state at this spin.", "Spin lies in the d shell of Mn. Except in high-spin d⁵ and octahedral d³, the missing orbital term can change its couplings by up to a factor of three, or even their sign."], "structure_in_HSE06": {"in_words": "One Mn lies on a 4-fold site of Ga, with 4 N at 1.68 to 1.87 Å. A 4-fold site of Ga is empty, 3.16 Å from the Mn.", "atoms_as_element_x_y_z_spin": ["Mn 0.00 0.93 -1.28 2.21", "N 0.00 1.10 0.39 -0.11", "N 1.49 1.80 -1.92 -0.05", "N -1.49 1.80 -1.92 -0.05", "N 0.00 -0.84 -1.90 -0.03", "N -1.81 -1.97 0.57 0.88", "N 1.81 -1.97 0.57 0.88", "N 0.00 -0.93 3.50 0.88"]}, "spin_on_all_atoms_by_element": {"HSE06": {"Ga": 0.07, "Mn": 2.21, "N": 2.72}, "DD-PBE0": {"Ga": 0.08, "Mn": 2.06, "N": 2.86}, "r²SCAN": {"Ga": 0.07, "Mn": 1.96, "N": 2.97}, "PBEsol": {"Ga": 0.14, "Mn": 1.77, "N": 3.09}, "PBEsol on the mesh": {"Ga": 0.14, "Mn": 1.76, "N": 3.1}}, "isotopes": {"⁵⁵Mn": {"I": "5/2", "γ/2π_MHz/T": 10.529, "Q_barn": 0.33, "natural_abundance_percent": 100.0, "tests_on_radicals": {"with pure d spin": {"all_electron_a_in_HSE06_MHz": -291, "VASP's_error_percent": {"HSE06": -9, "r²SCAN": 13, "PBEsol": 0}}}}, "¹⁴N": {"I": "1", "γ/2π_MHz/T": 3.078, "Q_barn": 0.02044, "natural_abundance_percent": 99.632, "tests_on_radicals": {"with s-like spin": {"all_electron_a_in_HSE06_MHz": 127, "VASP's_error_percent": {"HSE06": 2, "r²SCAN": 13, "PBEsol": 5}}, "with pure p spin": {"all_electron_a_in_HSE06_MHz": 26.2, "VASP's_error_percent": {"HSE06": 6, "r²SCAN": 67, "PBEsol": 22}}, "VASP's_error_in_b_in_HSE06_percent": 3}}, "⁶⁹Ga": {"I": "3/2", "γ/2π_MHz/T": 10.248, "Q_barn": 0.171, "natural_abundance_percent": 60.108, "tests_on_radicals": {"with s-like spin": {"all_electron_a_in_HSE06_MHz": 1783, "VASP's_error_percent": {"HSE06": -1, "r²SCAN": -3, "PBEsol": 0}}, "with pure p spin": {"all_electron_a_in_HSE06_MHz": -310, "VASP's_error_percent": {"HSE06": 22, "r²SCAN": 31, "PBEsol": 5}}, "VASP's_error_in_b_in_HSE06_percent": -2}}}, "about_the_shells": "No symmetry was imposed on the runs. The approximate point group has those of the crystal's operations that keep the nearby atoms within 0.07 Å (0.2 Å in a flexible network, if its bonds match), and the main spins and their couplings within 15%, in HSE06 or on a mesh if one was run. Spins and tensors are averaged over it, since the supercell and its k-point often have less symmetry than the defect. Where they split like nuclei by more than that, the group found is too low. A shell is the nuclei of one element that lie about as far from the defect's middle and whose principal values match within about 5% of the largest, by symmetry or by chance. Its values are their mean, and its place, neighbours and axis are those of one of them. Only the defect's own atoms, those with the most spin and the most strongly coupled are given, and none that lies nearly as close to the defect's image in the next cell. The values are for one frozen structure, whose spin can be gathered on fewer atoms than ESR finds. A real centre that hops or tunnels between like distortions shows their average, and one on another of the host's sites may differ.", "approximate_point_group": "Cs", "shells": [{"nucleus": "⁵⁵Mn", "count": 1, "role": "the defect's own and the one with the most spin in HSE06", "place_Å": "0.00 0.93 -1.28", "neighbours": "4 N at 1.68 to 1.87 Å", "spin_on_each_atom": {"HSE06": 2.209, "DD-PBE0": 2.063, "r²SCAN": 1.959, "PBEsol": 1.767, "PBEsol on the mesh": 1.76}, "spin_in_its_sphere_in_HSE06": {"s": 0.015, "p": 0.002, "d": 2.16}, "isotropic_a_MHz": {"HSE06": -31.9, "DD-PBE0": -33.3, "r²SCAN": -25.0, "PBEsol": -34.0, "PBEsol on the mesh": -33.8}, "core's_part_of_a_in_HSE06_MHz": -108, "axial_b_MHz": {"HSE06": -14.5, "DD-PBE0": -14.3, "r²SCAN": -12.8, "PBEsol": -13.5, "PBEsol on the mesh": -13.6}, "principal_values_in_HSE06_MHz": [-61.0, -24.9, -9.77], "axis_of_b_in_HSE06": "0.00 0.07 1.00", "quadrupole_coupling_eQVzz/h_MHz": {"HSE06": 26.4, "DD-PBE0": 24.1, "r²SCAN": 20.9, "PBEsol": 19.4, "PBEsol on the mesh": 20.2}, "η_in_HSE06": 0.96}, {"nucleus": "¹⁴N", "count": 2, "place_Å": "-1.81 -1.97 0.57", "from_the_nearest_atom_with_the_most_spin_Å": 3.89, "neighbours": "3 Ga at 1.93 Å", "spin_on_each_atom": {"HSE06": 0.885, "DD-PBE0": 0.867, "r²SCAN": 0.857, "PBEsol": 0.715, "PBEsol on the mesh": 0.751}, "spin_in_its_sphere_in_HSE06": {"s": 0.023, "p": 0.552}, "isotropic_a_MHz": {"HSE06": 6.91, "DD-PBE0": 6.34, "r²SCAN": 12.1, "PBEsol": 4.84, "PBEsol on the mesh": 4.93}, "core's_part_of_a_in_HSE06_MHz": -8.0, "axial_b_MHz": {"HSE06": 7.87, "DD-PBE0": 7.76, "r²SCAN": 7.73, "PBEsol": 6.25, "PBEsol on the mesh": 6.61}, "principal_values_in_HSE06_MHz": [22.6, -1.0, -0.92], "axis_of_b_in_HSE06": "0.81 0.49 0.32", "quadrupole_coupling_eQVzz/h_MHz": {"HSE06": 4.55, "DD-PBE0": 4.43, "r²SCAN": 4.28, "PBEsol": 3.0, "PBEsol on the mesh": 3.35}, "η_in_HSE06": 0.05}, {"nucleus": "¹⁴N", "count": 1, "place_Å": "0.00 -0.93 3.50", "from_the_nearest_atom_with_the_most_spin_Å": 5.13, "neighbours": "3 Ga at 1.93 to 1.94 Å", "spin_on_each_atom": {"HSE06": 0.876, "DD-PBE0": 0.859, "r²SCAN": 0.851, "PBEsol": 0.717, "PBEsol on the mesh": 0.752}, "spin_in_its_sphere_in_HSE06": {"s": 0.023, "p": 0.549}, "isotropic_a_MHz": {"HSE06": 6.77, "DD-PBE0": 6.22, "r²SCAN": 12.1, "PBEsol": 4.83, "PBEsol on the mesh": 4.97}, "core's_part_of_a_in_HSE06_MHz": -7.98, "axial_b_MHz": {"HSE06": 7.83, "DD-PBE0": 7.73, "r²SCAN": 7.7, "PBEsol": 6.26, "PBEsol on the mesh": 6.63}, "principal_values_in_HSE06_MHz": [22.4, -1.09, -1.03], "axis_of_b_in_HSE06": "0.00 -0.01 1.00", "quadrupole_coupling_eQVzz/h_MHz": {"HSE06": 4.49, "DD-PBE0": 4.37, "r²SCAN": 4.22, "PBEsol": 2.98, "PBEsol on the mesh": 3.33}, "η_in_HSE06": 0.02}, {"nucleus": "⁶⁹Ga", "count": 2, "place_Å": "-1.59 -3.75 1.31", "from_the_nearest_atom_with_the_most_spin_Å": 5.57, "neighbours": "4 N at 1.93 to 1.94 Å", "spin_on_each_atom": {"HSE06": -0.004, "DD-PBE0": -0.004, "r²SCAN": -0.006, "PBEsol": -0.001, "PBEsol on the mesh": -0.001}, "spin_in_its_sphere_in_HSE06": {"s": -0.006, "p": -0.011, "d": 0.01}, "isotropic_a_MHz": {"HSE06": -21.0, "DD-PBE0": -20.5, "r²SCAN": -22.2, "PBEsol": -18.6, "PBEsol on the mesh": -19.0}, "axial_b_MHz": {"HSE06": -0.23, "DD-PBE0": -0.28, "r²SCAN": -0.21, "PBEsol": -0.48, "PBEsol on the mesh": -0.47}, "principal_values_in_HSE06_MHz": [-21.5, -20.9, -20.7], "axis_of_b_in_HSE06": "-0.48 0.24 0.85", "quadrupole_coupling_eQVzz/h_MHz": {"HSE06": 11.8, "DD-PBE0": 11.7, "r²SCAN": 11.2, "PBEsol": 10.4, "PBEsol on the mesh": 10.7}, "η_in_HSE06": 0.32}, {"nucleus": "⁶⁹Ga", "count": 2, "place_Å": "-3.23 -0.90 1.31", "from_the_nearest_atom_with_the_most_spin_Å": 4.53, "neighbours": "4 N at 1.93 to 1.94 Å", "spin_on_each_atom": {"HSE06": -0.004, "DD-PBE0": -0.003, "r²SCAN": -0.006, "PBEsol": 0.0, "PBEsol on the mesh": 0.0}, "spin_in_its_sphere_in_HSE06": {"s": -0.006, "p": -0.011, "d": 0.01}, "isotropic_a_MHz": {"HSE06": -21.2, "DD-PBE0": -20.6, "r²SCAN": -22.3, "PBEsol": -18.7, "PBEsol on the mesh": -19.0}, "axial_b_MHz": {"HSE06": -0.17, "DD-PBE0": -0.22, "r²SCAN": -0.19, "PBEsol": -0.39, "PBEsol on the mesh": -0.4}, "principal_values_in_HSE06_MHz": [-21.5, -21.1, -20.9], "axis_of_b_in_HSE06": "-0.05 -0.42 0.91", "quadrupole_coupling_eQVzz/h_MHz": {"HSE06": 10.0, "DD-PBE0": 9.9, "r²SCAN": 9.42, "PBEsol": 8.33, "PBEsol on the mesh": 8.86}, "η_in_HSE06": 0.29}, {"nucleus": "⁶⁹Ga", "count": 1, "place_Å": "0.00 0.96 3.88", "from_the_nearest_atom_with_the_most_spin_Å": 5.17, "neighbours": "4 N at 1.93 to 1.95 Å", "spin_on_each_atom": {"HSE06": -0.004, "DD-PBE0": -0.004, "r²SCAN": -0.006, "PBEsol": -0.001, "PBEsol on the mesh": -0.001}, "spin_in_its_sphere_in_HSE06": {"s": -0.006, "p": -0.011, "d": 0.009}, "isotropic_a_MHz": {"HSE06": -20.4, "DD-PBE0": -19.7, "r²SCAN": -21.3, "PBEsol": -18.1, "PBEsol on the mesh": -18.2}, "axial_b_MHz": {"HSE06": 0.18, "DD-PBE0": 0.22, "r²SCAN": 0.29, "PBEsol": 0.43, "PBEsol on the mesh": 0.45}, "principal_values_in_HSE06_MHz": [-20.7, -20.4, -20.0], "quadrupole_coupling_eQVzz/h_MHz": {"HSE06": 11.1, "DD-PBE0": 11.0, "r²SCAN": 10.6, "PBEsol": 9.57, "PBEsol on the mesh": 10.1}, "η_in_HSE06": 0.27}, {"nucleus": "⁶⁹Ga", "count": 2, "place_Å": "-1.64 -1.88 3.89", "from_the_nearest_atom_with_the_most_spin_Å": 6.11, "neighbours": "4 N at 1.93 to 1.95 Å", "spin_on_each_atom": {"HSE06": -0.004, "DD-PBE0": -0.004, "r²SCAN": -0.006, "PBEsol": -0.001, "PBEsol on the mesh": -0.001}, "spin_in_its_sphere_in_HSE06": {"s": -0.006, "p": -0.011, "d": 0.009}, "isotropic_a_MHz": {"HSE06": -20.3, "DD-PBE0": -19.6, "r²SCAN": -21.1, "PBEsol": -17.8, "PBEsol on the mesh": -18.1}, "axial_b_MHz": {"HSE06": -0.21, "DD-PBE0": -0.25, "r²SCAN": -0.18, "PBEsol": -0.38, "PBEsol on the mesh": -0.42}, "principal_values_in_HSE06_MHz": [-20.7, -20.3, -19.9], "quadrupole_coupling_eQVzz/h_MHz": {"HSE06": 12.1, "DD-PBE0": 12.0, "r²SCAN": 11.6, "PBEsol": 10.9, "PBEsol on the mesh": 11.3}, "η_in_HSE06": 0.08}, {"nucleus": "⁶⁹Ga", "count": 2, "place_Å": "1.64 1.86 1.26", "from_the_nearest_atom_with_the_most_spin_Å": 3.17, "neighbours": "4 N at 1.92 to 2.00 Å", "spin_on_each_atom": {"HSE06": 0.009, "DD-PBE0": 0.01, "r²SCAN": 0.011, "PBEsol": 0.012, "PBEsol on the mesh": 0.012}, "spin_in_its_sphere_in_HSE06": {"s": 0.004, "p": 0.007, "d": -0.001}, "isotropic_a_MHz": {"HSE06": 14.3, "DD-PBE0": 12.9, "r²SCAN": 14.2, "PBEsol": 12.0, "PBEsol on the mesh": 12.2}, "axial_b_MHz": {"HSE06": 0.74, "DD-PBE0": 0.85, "r²SCAN": 0.93, "PBEsol": 1.09, "PBEsol on the mesh": 1.09}, "principal_values_in_HSE06_MHz": [15.8, 13.7, 13.4], "axis_of_b_in_HSE06": "0.68 0.49 0.55", "quadrupole_coupling_eQVzz/h_MHz": {"HSE06": 28.0, "DD-PBE0": 27.8, "r²SCAN": 26.6, "PBEsol": 26.2, "PBEsol on the mesh": 26.5}, "η_in_HSE06": 0.23}], "agreement_between_methods": {"about": "Each is against HSE06. The overlap is 1 − Σ|s − s′|/Σ(|s| + |s′|) over all atoms, and is 1 where their spins are the same. The counts and the mean are over the shells above that have a principal value of 5 MHz or more in HSE06, and the mean is of the changes' sizes, in the principal value whose axis lies nearest to that of HSE06's largest.", "DD-PBE0": {"overlap_of_the_atoms'_spins": 0.96, "shells_with_the_same_sign_of_a": "8 of 8", "same_strongest_shell": true, "mean_change_in_the_largest_principal_value_percent": 3}, "r²SCAN": {"overlap_of_the_atoms'_spins": 0.94, "shells_with_the_same_sign_of_a": "8 of 8", "same_strongest_shell": true, "mean_change_in_the_largest_principal_value_percent": 10}, "PBEsol": {"overlap_of_the_atoms'_spins": 0.82, "shells_with_the_same_sign_of_a": "8 of 8", "same_strongest_shell": true, "mean_change_in_the_largest_principal_value_percent": 12}}, "host_crystal": {"space_group": "P6_3mc", "primitive_cell_Å": ["3.1839 0.0000 0.0000", "-1.5920 2.7574 0.0000", "0.0000 0.0000 5.1846"], "supercell_matrix": [[3, -1, 1], [-2, -3, 2], [1, -2, -2]], "nearest_image_Å": 12.6}, "run_times": ["a rough start in PBEsol or PBEsol+U, an HSE06 relaxation, and the couplings in HSE06 and then in the three other methods, and in PBEsol on a mesh, in VASP (155 atoms): 10,437 s on 32 vCPUs (AMD EPYC).", "a rough start in PBEsol or PBEsol+U and an HSE06 relaxation of the other state, in VASP (155 atoms): 20,333 s on 32 vCPUs (Intel Xeon)."]}